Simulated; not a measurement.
{"formula": "MgAl", "space_group": "Cmcm", "property": "optical response and colour of a metal", "method": {"name": "r²SCAN", "program": "dft", "known_error": "In our tests on 21 metals, its reflectance near 633 nm missed the measured one by 4 percentage points in the median, but by 19 to 28 in copper, TiN and AuAl₂, and in an earlier test by 38 in VN."}, "notes": ["The spectrum is that of independent particles, without local fields or spin–orbit coupling. The free electrons' damping isn't calculated, but taken as 0.1 eV. The transitions between bands are smeared by 0.1 eV, and their lifetimes, which would smooth peaks and dips, are left out.", "A reflectance is a flat surface's at normal incidence, and the colour is that of its mirror reflection in daylight. They and ε are means over polarisations. The film is free-standing and has that mean ε, and the sunlight is AM1.5G. The sphere is far smaller than the wavelength, and a value for a range is a mean over photon energy.", "The lowest plasmon is taken as the first energy at which ε₁ rises through zero with an ε₂ under 2, or under 5 if that zero is sharp. The strongest peak of energy loss can lie far higher. Over 8 eV ε₁ often grazes zero, so the plasmon can be many eV wide, and another zero could have counted. Its energy hasn't been tested against measurement."], "caution": "The crystal's structure or ground state is in some doubt; see the notes after the results.", "structure": {"cell": {"a": 3.051, "b": 10.993, "c": 4.598}, "sites": [["Mg", "4c", 0, 0.1688, 0.25], ["Al", "4c", 0, 0.4334, 0.25]], "relaxed_in": "r²SCAN", "starting_structure": "a calculated one from the Alexandria database"}, "values": {"unscreened_plasma_energy_of_free_electrons_eV": 8.57, "least_unscreened_plasma_energy_over_polarisations_eV": 8.04, "polarisation_of_plasmon_and_onset": "along c", "lowest_plasmon_eV": 13.29, "interband_onset_eV": null, "reflectance_percent": {"450 nm": 84, "550 nm": 84, "633 nm": 84, "650 nm": 84}, "permittivity_at_633_nm": {"ε1": -35, "ε2": 23}, "interband_ε2": {"0.5 eV": 71, "0.75 eV": 78, "1 eV": 49, "1.25 eV": 40, "1.5 eV": 41, "2 eV": 21, "3 eV": 7.3, "5 eV": 1.4}, "plasmonic_quality_−ε1/ε2_at_633_nm": 1.5, "colour_CIELAB": {"L*": 93, "a*": 0, "b*": 0, "C*": 0}, "sunlight_absorbed_by_an_opaque_piece_percent": 15, "daylight_through_a_10_nm_film_percent": 14, "width_of_hyperbolic_range_eV": 0.0, "absorption_of_a_small_sphere_in_water_um2_per_um3": {"400 to 700 nm": 5.7, "700 to 1350 nm": 1.7}, "mean_interband_ε2_from_800_to_2500_nm": 55}, "ground_state": {"method": "r²SCAN", "program": "dft", "energy_above_hull_meV_per_atom": 39, "magnetic_order": "none"}, "notes_on_the_results": {"notes": ["The free electrons' plasma energy is 8.57 eV (8.5 along a, 8.0 along b and 9.1 along c). The plasmon is given for light polarised along c, where the crystal conducts best. With the transitions between bands, the lowest plasmon lies at 13.29 eV, where that polarisation's ε₁ rises through zero and ε₂, with the free electrons' part, is 0.05.", "For light polarised along c, the ε₂ of the transitions between bands is already over 1 at 0.3 eV, the lowest energy that is looked at, so no onset is given. A clear window, in which it stays under 1 just above the plasmon, is looked for only where the plasmon lies under 5 eV.", "At 633 nm, depending on the polarisation, it reflects 87% along a, 82% along b and 84% along c, a contrast of 5 points.", "The absorption of a small sphere of it in water has no strong, clear peak between 0.5 and 5 eV, but rises to 72 μm² per μm³ by 5 eV. The sphere's plasmon needs ε₁ near −3.5 and a small ε₂.", "The remaining notes are on the crystal's structure and ground state.", "Another structure of this formula, one from the Materials Project in space group P4/mmm, lies 15 meV per atom below the crystal."]}, "run_times": {"this_property": ["r²SCAN single point with independent-particle optics (4 atoms, 756 k-points, 378-point k-mesh for the optics, 37 bands, k·p interpolation between the k-points): 27 s on 4 vCPUs (AMD EPYC)."]}}